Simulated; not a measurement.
{"formula": "Y3Au3Sb4", "space_group": "I-43d", "property": "Seebeck coefficient against doping and temperature", "of": {"carriers": "electrons"}, "method": {"name": "Boltzmann equation at a constant relaxation time, on HSE06's bands with spin–orbit coupling, as our own script fitted them to its levels and r²SCAN's", "program": "The DFT code and BoltzTraP2 26.3.1", "known_error": "In our tests on 16 doped crystals with gaps under 1 eV in r²SCAN, it missed 66 measured coefficients by 20 μV/K in the median, and nine in ten by under 70."}, "notes": ["BoltzTraP2 interpolated the bands from 106 k-points that symmetry leaves distinct, and misses further points near the edges by about 2 meV.", "Each mass is that of one parabolic band with as many electrons and the same conductivity or Seebeck coefficient. Those are of the electrons alone, and count the undoped crystal's own among them.", "While one sign of carrier conducts, the coefficient depends on how the relaxation time changes with energy, and not on its length. The second set of values has scattering in proportion to the density of states, which in doped crystals missed measurements by more, nearly always falling short, and sometimes had the wrong sign.", "Doping only moves the Fermi level in the static crystal's bands, which is crude at 10²¹ per cm³. Phonon drag and polarons are left out, and whether the crystal can be so doped or so heated isn't calculated."], "caution": "Some of these results are doubtful; see the notes after them.", "values": {"net_doping_per_cm3": [1e+18, 1e+19, 1e+20, 1e+21], "seebeck_coefficient_microvolt_per_K": {"300 K": [-403, -215, -100, -31], "600 K": [-535, -342, -181, -57], "900 K": [-474, -415, -235, -81]}, "seebeck_coefficient_with_scattering_by_density_of_states_microvolt_per_K": {"300 K": [-342, -155, -17, -14], "600 K": [-435, -241, -76, -18], "900 K": [-457, -308, -130, -24]}, "conductivity_over_relaxation_time_1e18_per_ohm_m_s": {"300 K": [0.092, 0.91, 8.2, 56], "600 K": [0.082, 0.81, 7.4, 52], "900 K": [0.11, 0.7, 6.5, 47]}, "undoped_seebeck_coefficient_microvolt_per_K": {"600 K": -476, "900 K": -345}, "undoped_seebeck_coefficient_with_scattering_by_density_of_states_microvolt_per_K": {"600 K": -712, "900 K": -478}, "undoped_conductivity_over_relaxation_time_1e18_per_ohm_m_s": {"600 K": 0.0025, "900 K": 0.074}, "undoped_carriers_of_each_sign_per_cm3": {"600 K": 2.5e+16, "900 K": 8.5e+17}, "fermi_level_above_the_conduction_band_bottom_eV": {"300 K": [-0.05, 0.01, 0.13, 0.36], "600 K": [-0.18, -0.05, 0.1, 0.35], "900 K": [-0.3, -0.15, 0.04, 0.33]}, "conductivity_mass_in_electron_masses": {"300 K": [0.31, 0.31, 0.35, 0.51], "600 K": [0.35, 0.35, 0.38, 0.54], "900 K": [0.4, 0.41, 0.43, 0.61]}, "seebeck_mass_in_electron_masses": {"300 K": [0.5, 0.51, 0.78, 1.0], "600 K": [0.69, 0.71, 0.87, 0.97], "900 K": [0.85, 0.86, 0.93, 0.94]}, "highest_power_factor_over_relaxation_time_1e10_W_per_m_K2_s": {"300 K": 11, "600 K": 29, "900 K": 45}, "doping_at_that_power_factor_per_cm3": {"300 K": 3e+20, "600 K": 3e+20, "900 K": 3e+20}, "seebeck_coefficient_at_that_power_factor_microvolt_per_K": {"300 K": -76, "600 K": -123, "900 K": -153}, "with_a_coefficient_of_at_least_100_microvolt_per_K": {"highest_power_factor_over_relaxation_time_1e10_W_per_m_K2_s": {"300 K": 8.2}, "doping_at_that_power_factor_per_cm3": {"300 K": 1e+20}, "seebeck_coefficient_at_that_power_factor_microvolt_per_K": {"300 K": -100}}, "gap_of_these_bands_eV": 0.86}, "structure": {"cell": {"a": 9.908}, "sites": [["Y", "12a", 0.375, 0, 0.25], ["Au", "12b", 0.875, 0, 0.25], ["Sb", "16c", 0.0867, 0.0867, 0.0867]], "relaxed_in": "r²SCAN", "starting_structure": "a measured one from the Crystallography Open Database"}, "ground_state": {"method": "r²SCAN", "program": "dft", "energy_above_hull_meV_per_atom": 0, "magnetic_order": "none"}, "notes_on_the_results": {"notes": ["The bands are r²SCAN's, corrected by a fit to HSE06's own levels at 33 k-points. Near the edges the fit misses a point that is left out of it by about 2 meV, on average.", "The bands have a gap of 0.86 eV, against a gap of 0.70 eV in r²SCAN with spin–orbit coupling. HSE06 was made self-consistent on a thin k-mesh, which can widen a narrow gap by about 0.05 eV.", "Within 0.3 eV of their bottom, the conduction bands have minima at Γ (one valley, shared by 2 bands) and at a point near k = (0.57, 0, 0) (6 valleys, 0.14 eV higher). Here k is in the reciprocal axes of the conventional cell. Valleys with a barrier of under 15 meV between them count as one.", "The undoped crystal's own electrons and holes change the coefficient by 10 μV/K or more up to 10¹⁸ per cm³ at 900 K, and the second set's often at heavier doping and lower temperature too. Those values hang on the gap, and on giving electrons and holes the same relaxation time.", "The undoped values hang on the gap, and the coefficient above all on the assumption that electrons and holes have the same relaxation time. At 600 K they hold only for a perfect crystal, since a real one's defects can outnumber so few carriers. At 300 K the gap is too wide for the sums to give them.", "The highest power factor is sought among the dopings of 10¹⁷ to 10²¹ per cm³ that give the coefficient the carriers' own sign, and leave the Fermi level within 0.5 eV of the gap. At 300 K its coefficient is under 100 μV/K in size, so the carriers' own conduction of heat would leave a poor thermoelectric.", "The remaining notes are on the crystal's structure and ground state.", "Without spin–orbit coupling, a narrow gap in r²SCAN of a compound of Sb, Te, Hg or Tl can be too wide as well as too narrow."]}, "run_times": {"this_property": ["r²SCAN+SOC single point with band energies, 7 runs (20 atoms, 32 k-points): from 23 s (bands at 3 k-points) to 2.4 min (bands at 49 k-points) on 16 vCPUs (AMD EPYC), summing to 6.6 min.", "Gaussian-process model of a hybrid's correction to the bands, 3 runs: 1 to 2 s each on 4 vCPUs (AMD EPYC), summing to 4 s.", "HSE06+SOC single point with band energies, 5 runs (20 atoms, 2×2×2 k-mesh, bands at 6 k-points, light settings): 2.9 to 3.5 min each on 32 vCPUs (AMD EPYC), summing to 16 min.", "BoltzTraP2, band interpolation and Boltzmann transport (20 atoms, 30 bands, 106 irreducible k-points): 7 s on 4 vCPUs (AMD EPYC).", "BoltzTraP2, band interpolation and search for valleys (20 atoms, 30 bands, 106 irreducible k-points): 5 s on 4 vCPUs (AMD EPYC).", "Together these used 10 vCPU-hours."]}}